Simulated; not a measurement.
{"material": "amorphous SiO₂/largely crystalline HfO₂ with an oxide layer of 75% P and 25% Po", "family": "dipole layers between amorphous silica and largely crystalline hafnia", "design": {"dopant": "P", "codopant": "Po", "share": 25}, "added_cations_1e14_per_cm2": {"P": 5.44, "Po": 1.81}, "method": "Learned potentials made this structure. NEP89 quenched the two films, and PET-MAD relaxed them, and then, with every mass set to 25 u, melted the middle of the stack at 5000 K, held it at 3200 K for 4.5 ps, cooled it to 1400 K in 9 ps and then to 100 K, and relaxed it. r²SCAN at 500 eV (PAW, Γ point, dipole correction) then relaxed it for up to 12 steps, towards 0.12 eV/Å. Atoms tagged 0 stayed where the potentials put them, and those tagged 2 moved as one body. The undoped stacks' and crystalline oxides' values were calculated beforehand in the DFT code, with the same PAW files. A threshold shift is the vacuum step of a blank, which is the same stack with a layer of HfO₂, less this stack's. In trials with P alone, no chain of bonds joined the silica to the hafnia in 3 of 16 cells. The shift of such a cell is that of two separate faces with the oxide between them, and not of a bonded gate stack.", "check_against_measurements": "This method missed its check: for six elements, differences between mean shifts were 0.32 V off, where 0.25 was allowed and predicting no change gives 0.44. That supports a large change's direction, and not its size. The other quantities are unchecked. No measured shift was compared for P. No measured shift was compared for Po.", "limits": "There is no silicon channel, gate metal or fixed charge, and the layer was put at the interface by hand. The potentials have no explicit long-range electrostatics. PET-MAD's energies favour large dipoles more than r²SCAN's do, so it probably exaggerates differences between layers. The slab's free faces can set its gap. The melt's height is fixed by an assumed volume for each oxide, which the added thickness mostly repeats.", "note": "This is one small glass. Its step scatters from glass to glass by 0.6 to 1.2 V, depending on the layer, so only the mean of many is a prediction. A state's shares are as the DFT code divides it among the atoms, and another division would give other shares.", "zero_of_the_shifts": "The blank only adds HfO₂ to HfO₂, which should shift nothing, yet its vacuum step lies 0.26 ± 0.05 V from that of the stack with no layer, for an unknown cause. So the zero of these shifts is unsure by about that much, and those from the blank were mostly more negative than the measured ones.", "threshold_shift_of_all_cells_V": {"mean": -1.216, "standard_error": 0.086, "cells": 121, "mean_from_the_stack_with_no_layer": -0.967}, "r2SCAN": {"vacuum_step_hafnia_less_silica_eV": 0.024, "slab_gap_eV": 3.321, "highest_filled_state_shares": {"O": 0.95, "Si": 0.0, "Hf": 0.05, "P": 0.0, "Po": 0.0}, "lowest_empty_state_shares": {"O": 0.48, "Si": 0.01, "Hf": 0.03, "P": 0.02, "Po": 0.46}, "threshold_shift_V": -1.617, "largest_force_left_eV_per_angstrom": 0.102, "dopants": {"P": {"effective_coordination_number": 3.92, "oxygen_bond_angstrom": 1.534, "share_of_its_oxygens_on_Si": 0.26, "share_of_its_oxygens_on_Hf": 0.57}, "Po": {"effective_coordination_number": 3.32, "oxygen_bond_angstrom": 2.033, "share_of_its_oxygens_on_Si": 0.0, "share_of_its_oxygens_on_Hf": 0.57}}, "Si_O_Si_bridges": 44, "oxygens_on_one_Si": 8, "O_O_bonds": 0}, "structure_from_the_learned_potentials": {"cell_angstrom": [10.5, 10.5, 30.0], "elements": "O O O Si O Si O Si O O O Si Si O Si O Si O O Si O O O Si Si O O O Si Si O Si O Si O Si O Si O Si O O Si O Si O O O O Si O O O O O O O O O O Si O Si O Si O O O O O Si O O O O O Hf O Hf Hf Hf Hf O O O O Hf O O Hf O O Hf O O Hf O O Hf O O O Hf O O O O Hf O Hf Hf O O O Hf O Hf O Hf O Hf O O Hf O O O O O O O O O O Hf Hf O Hf O Hf O O Hf O O O O O O O O P O P O O Po O P O O P O P O O O O O P Po", "tags": "000101100101110000010110110111000110101010011011010010101100001101010001111121112211212122222212221121112121221222111212111222212112112122122112111111111111111111111111111", "positions_angstrom": [[5.747, 2.725, 7.593], [1.735, 3.892, 5.625], [0.318, 4.396, 7.771], [6.581, 2.74, 8.985], [6.294, 5.914, 7.454], [4.911, 1.988, 11.331], [1.533, 3.958, 10.118], [0.259, 4.372, 6.144], [9.318, 0.576, 5.363], [8.283, 5.287, 12.346], [5.131, 6.697, 5.358], [9.454, 8.954, 10.94], [0.608, 5.004, 9.269], [3.575, 4.922, 11.501], [8.843, 1.992, 6.023], [10.344, 5.91, 5.741], [7.461, 5.685, 8.556], [9.013, 8.357, 6.003], [1.593, 8.544, 7.727], [6.642, 10.351, 10.057], [6.5, 4.325, 5.403], [7.049, 1.159, 9.152], [9.938, 10.051, 12.015], [5.953, 2.95, 6.004], [1.514, 8.025, 9.243], [4.573, 7.079, 12.042], [3.918, 0.04, 8.59], [9.79, 5.264, 10.18], [8.685, 6.087, 11.037], [4.226, 8.965, 8.909], [9.634, 3.344, 5.533], [9.035, 6.769, 6.205], [1.346, 0.962, 8.396], [2.542, 3.64, 11.328], [4.9, 2.342, 12.958], [6.416, 5.857, 5.824], [0.223, 8.71, 9.937], [2.049, 9.017, 6.244], [7.292, 3.398, 13.89], [10.226, 0.905, 8.426], [7.428, 6.372, 10.017], [4.352, 7.884, 7.696], [3.193, 3.701, 6.353], [1.407, 6.416, 9.205], [7.152, 4.911, 13.401], [0.735, 9.336, 5.387], [2.982, 8.464, 9.878], [4.036, 5.592, 14.029], [9.304, 1.963, 7.592], [7.876, 1.919, 13.71], [8.743, 6.346, 7.778], [9.842, 10.011, 7.7], [8.988, 1.476, 14.696], [4.4, 3.028, 5.44], [8.024, 9.566, 10.399], [3.531, 5.275, 6.834], [5.723, 2.983, 10.352], [5.601, 0.505, 11.21], [7.236, 1.981, 5.688], [2.794, 10.474, 6.352], [9.833, 9.723, 6.099], [7.792, 6.409, 5.25], [9.731, 1.109, 11.605], [8.275, 1.636, 12.141], [3.943, 6.858, 6.46], [9.836, 1.176, 9.984], [7.516, 4.09, 8.873], [9.193, 7.515, 11.598], [2.828, 7.73, 5.647], [3.059, 2.506, 7.475], [2.815, 0.906, 7.705], [5.72, 9.114, 9.517], [1.9, 0.577, 19.897], [3.91, 4.667, 19.699], [2.226, 8.042, 13.511], [1.083, 6.173, 17.718], [0.496, 5.465, 24.32], [9.635, 2.971, 20.066], [5.639, 5.084, 20.593], [0.618, 9.895, 20.916], [2.247, 8.129, 23.215], [7.495, 5.465, 24.32], [1.47, 0.887, 17.361], [9.445, 7.298, 17.044], [7.497, 6.718, 22.736], [5.576, 3.022, 21.109], [9.246, 8.129, 23.218], [5.71, 7.37, 17.368], [7.494, 3.994, 22.932], [5.743, 2.878, 23.222], [0.495, 9.244, 22.932], [9.244, 4.317, 24.747], [7.497, 0.213, 24.326], [7.494, 1.467, 22.744], [9.263, 8.958, 21.174], [0.496, 0.212, 24.326], [5.75, 9.566, 24.747], [2.246, 4.315, 24.75], [0.55, 1.972, 19.019], [1.716, 5.338, 20.515], [7.498, 9.246, 22.929], [5.796, 10.283, 20.875], [5.388, 8.391, 19.031], [7.19, 1.534, 19.51], [5.74, 1.51, 24.698], [7.408, 9.144, 19.161], [2.244, 6.758, 24.688], [1.692, 7.096, 19.573], [5.745, 6.76, 24.69], [3.994, 5.465, 24.318], [5.328, 6.391, 15.709], [3.992, 3.992, 22.93], [9.244, 9.564, 24.75], [9.247, 1.508, 24.698], [9.281, 8.904, 18.425], [5.625, 7.107, 20.513], [8.283, 3.263, 18.633], [2.243, 1.505, 24.701], [10.41, 0.986, 15.967], [5.743, 4.32, 24.744], [5.242, 1.441, 19.871], [3.34, 7.95, 18.872], [0.813, 8.927, 18.944], [2.243, 2.875, 23.225], [0.495, 6.717, 22.735], [3.996, 6.718, 22.735], [2.248, 9.563, 24.745], [4.467, 10.306, 18.628], [9.248, 6.758, 24.692], [0.54, 9.957, 14.709], [4.982, 4.554, 16.592], [0.495, 1.465, 22.743], [9.72, 2.209, 17.518], [9.339, 4.868, 17.787], [9.244, 2.877, 23.224], [2.546, 9.91, 18.169], [3.992, 1.466, 22.743], [5.748, 8.129, 23.216], [1.916, 8.358, 21.14], [3.998, 0.212, 24.325], [4.0, 9.245, 22.932], [9.68, 0.316, 19.69], [7.779, 10.404, 20.765], [0.496, 3.992, 22.933], [6.551, 0.95, 14.119], [10.174, 4.019, 13.691], [1.149, 2.191, 14.72], [9.929, 6.822, 19.373], [1.876, 3.514, 18.76], [2.014, 3.6, 12.852], [3.35, 2.26, 10.968], [5.474, 3.132, 16.847], [2.451, 2.997, 21.066], [4.446, 5.64, 12.577], [4.104, 0.352, 14.31], [4.926, 2.366, 15.489], [4.028, 8.854, 13.137], [6.973, 2.997, 16.904], [0.705, 2.992, 13.513], [5.817, 4.953, 12.415], [9.407, 9.984, 16.892], [10.048, 6.178, 17.949], [0.394, 1.967, 12.301], [5.1, 1.466, 14.246], [2.404, 8.778, 16.47], [4.812, 2.454, 18.032], [6.901, 5.89, 14.651], [4.886, 8.124, 14.741], [6.968, 4.646, 19.347], [2.49, 4.106, 20.033], [1.006, 8.15, 15.21]]}, "structure_after_r2SCAN": {"cell_angstrom": [10.5, 10.5, 30.0], "elements": "O O O Si O Si O Si O O O Si Si O Si O Si O O Si O O O Si Si O O O Si Si O Si O Si O Si O Si O Si O O Si O Si O O O O Si O O O O O O O O O O Si O Si O Si O O O O O Si O O O O O Hf O Hf Hf Hf Hf O O O O Hf O O Hf O O Hf O O Hf O O Hf O O O Hf O O O O Hf O Hf Hf O O O Hf O Hf O Hf O Hf O O Hf O O O O O O O O O O Hf Hf O Hf O Hf O O Hf O O O O O O O O P O P O O Po O P O O P O P O O O O O P Po", "tags": "000101100101110000010110110111000110101010011011010010101100001101010001111121112211212122222212221121112121221222111212111222212112112122122112111111111111111111111111111", "positions_angstrom": [[5.747, 2.725, 7.593], [1.735, 3.892, 5.625], [0.318, 4.396, 7.771], [6.605, 2.72, 8.971], [6.294, 5.914, 7.454], [4.932, 1.906, 11.283], [1.61, 3.943, 10.051], [0.259, 4.372, 6.144], [9.318, 0.576, 5.363], [8.431, 5.149, 12.265], [5.131, 6.697, 5.358], [9.479, 8.915, 10.921], [0.678, 5.005, 9.245], [3.732, 4.807, 11.394], [8.843, 1.992, 6.023], [10.344, 5.91, 5.741], [7.461, 5.685, 8.556], [9.013, 8.357, 6.003], [1.593, 8.544, 7.727], [6.69, 10.323, 10.002], [6.5, 4.325, 5.403], [7.092, 1.139, 9.101], [9.977, 10.013, 11.979], [5.953, 2.95, 6.004], [1.561, 8.006, 9.238], [4.756, 6.945, 11.999], [3.918, 0.04, 8.59], [9.867, 5.302, 10.133], [8.742, 6.062, 11.013], [4.252, 8.97, 8.9], [9.634, 3.344, 5.533], [9.035, 6.769, 6.205], [1.346, 0.962, 8.396], [2.619, 3.606, 11.256], [4.962, 2.234, 12.894], [6.416, 5.857, 5.824], [0.246, 8.643, 9.926], [2.049, 9.017, 6.244], [7.412, 3.269, 13.875], [10.226, 0.905, 8.426], [7.465, 6.361, 10.019], [4.352, 7.884, 7.696], [3.193, 3.701, 6.353], [1.503, 6.397, 9.158], [7.3, 4.761, 13.32], [0.735, 9.336, 5.387], [3.017, 8.464, 9.877], [4.199, 5.36, 13.921], [9.304, 1.963, 7.592], [7.97, 1.777, 13.705], [8.743, 6.346, 7.778], [9.842, 10.011, 7.7], [9.124, 1.238, 14.602], [4.4, 3.028, 5.44], [8.068, 9.535, 10.347], [3.531, 5.275, 6.834], [5.732, 2.92, 10.317], [5.635, 0.438, 11.14], [7.236, 1.981, 5.688], [2.794, 10.474, 6.352], [9.833, 9.723, 6.099], [7.792, 6.409, 5.25], [9.783, 1.076, 11.592], [8.326, 1.577, 12.107], [3.943, 6.858, 6.46], [9.855, 1.162, 9.972], [7.516, 4.09, 8.873], [9.198, 7.494, 11.611], [2.828, 7.73, 5.647], [3.059, 2.506, 7.475], [2.815, 0.906, 7.705], [5.775, 9.101, 9.424], [2.187, 0.024, 19.562], [4.143, 4.25, 19.421], [2.248, 7.647, 13.351], [1.227, 5.69, 17.21], [0.752, 4.689, 23.813], [9.861, 2.438, 19.903], [5.871, 4.651, 20.387], [0.896, 9.286, 20.509], [2.502, 7.354, 22.708], [7.75, 4.69, 23.813], [1.755, 0.562, 17.087], [9.528, 6.766, 16.63], [7.752, 5.942, 22.23], [5.804, 2.478, 20.666], [9.501, 7.353, 22.711], [6.123, 7.07, 17.178], [7.749, 3.218, 22.425], [5.998, 2.102, 22.715], [0.75, 8.468, 22.426], [9.499, 3.542, 24.24], [7.752, -0.563, 23.819], [7.749, 0.691, 22.238], [9.529, 8.365, 20.653], [0.751, -0.564, 23.82], [6.005, 8.79, 24.241], [2.501, 3.54, 24.243], [0.867, 1.523, 18.83], [1.89, 4.862, 20.033], [7.753, 8.471, 22.422], [6.065, 9.658, 20.366], [5.653, 8.055, 18.824], [7.45, 1.025, 19.146], [5.996, 0.734, 24.192], [7.716, 8.704, 18.675], [2.499, 5.982, 24.181], [2.011, 6.583, 19.001], [6.0, 5.985, 24.183], [4.249, 4.69, 23.811], [5.483, 6.176, 15.616], [4.247, 3.216, 22.423], [9.499, 8.788, 24.244], [9.502, 0.732, 24.192], [9.572, 8.344, 18.046], [5.901, 6.711, 20.293], [8.518, 2.788, 18.455], [2.498, 0.73, 24.194], [10.733, 0.768, 15.704], [5.998, 3.544, 24.237], [5.486, 0.921, 19.484], [3.665, 7.487, 18.392], [1.103, 8.425, 18.532], [2.498, 2.099, 22.718], [0.75, 5.941, 22.228], [4.251, 5.942, 22.228], [2.503, 8.788, 24.238], [4.709, 9.894, 18.185], [9.503, 5.983, 24.185], [1.015, 9.976, 14.282], [5.228, 4.337, 16.559], [0.75, 0.69, 22.236], [9.96, 1.743, 17.354], [9.524, 4.356, 17.477], [9.499, 2.102, 22.717], [2.785, 9.494, 17.764], [4.248, 0.691, 22.236], [6.003, 7.354, 22.709], [2.192, 7.704, 20.65], [4.253, -0.563, 23.819], [4.255, 8.47, 22.425], [9.982, -0.196, 19.315], [8.078, 9.861, 20.336], [0.751, 3.216, 22.426], [6.632, 0.816, 14.04], [10.205, 3.925, 13.709], [1.317, 2.173, 14.616], [10.147, 6.391, 18.913], [2.133, 3.099, 18.275], [2.026, 3.657, 12.751], [3.368, 2.186, 10.921], [5.662, 2.889, 16.712], [2.57, 2.46, 20.529], [4.622, 5.491, 12.485], [4.186, 0.202, 14.203], [5.015, 2.243, 15.36], [3.972, 8.583, 13.152], [7.149, 2.657, 16.718], [0.781, 2.973, 13.448], [5.987, 4.794, 12.296], [10.032, 9.352, 16.38], [10.212, 5.681, 17.512], [0.462, 1.946, 12.242], [5.171, 1.309, 14.149], [2.398, 8.394, 16.102], [4.996, 2.135, 17.847], [7.051, 5.787, 14.517], [4.916, 7.918, 14.726], [7.238, 4.204, 19.184], [2.713, 3.658, 19.579], [0.837, 8.13, 14.916]]}, "run_times": ["melt and quench of 2 cells with the learned potential PET-MAD, 64 runs (171 atoms): 2,550 to 6,141 s each on 4 vCPUs (AMD EPYC, Intel Xeon).", "r²SCAN relaxation, 126 runs (171 atoms): 370 to 3,231 s each on 16 vCPUs (AMD EPYC, Intel Xeon).", "HSE06 single point, 4 runs (171 atoms): 713 to 1,000 s each on 16 vCPUs (AMD EPYC)."]}